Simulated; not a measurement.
{"formula": "BaBe2(PO4)2", "space_group": "P-3m1", "property": "refractive index and optical absorption", "method": {"name": "r²SCAN by independent particles, moved to HSE06's gap, without excitons, local fields, phonons or spin–orbit coupling", "program": "dft", "known_error": "In our tests on 54 crystals with direct gaps over 1.2 eV, it missed the refractive index measured below the gap by 3% on average, while Abbe numbers were about a quarter too high, and absorption near the edge was often only half the measured."}, "notes": ["The onsets share the error of HSE06's gap. In our tests on 19 crystals other than halides to which it gave over 6 eV, HSE06 missed the measured gap, mostly an edge of absorption, by 0.65 eV on average, and was usually too narrow.", "The remaining notes are on the crystal's structure and ground state.", "The gap in r²SCAN is typically 20 to 30% too narrow, by our tests."], "values": {"refractive_index_at_long_wavelengths": 1.59, "electronic_permittivity": 2.52, "refractive_index_at_589_nm": 1.6, "refractive_index_at_589_nm_by_polarisation": {"across c": 1.59, "along c": 1.61}, "birefringence_at_long_wavelengths": 0.013, "birefringence_at_589_nm": 0.013, "abbe_number": 85, "onset_of_direct_absorption_at_1_per_μm_eV": 8.17, "onset_above_band_gap_eV": 1.31, "onset_of_direct_absorption_at_10_per_μm_eV": 9.25, "direct_absorption_at_589_nm_per_μm": 0, "efficiency_of_an_ideal_solar_cell_0.5_μm_thick_by_direct_absorption_percent": 0.0}, "measured": ["Measured on BaBe2(PO4)2 (minjiangite, P6/mmm): refractive index 1.587 (single crystal, at 589 nm, in the basal plane).", "Measured on BaBe2(PO4)2 (minjiangite, P6/mmm): refractive index 1.602 (single crystal, at 589 nm, along c)."], "structure": {"cell": {"a": 5.061, "c": 7.429}, "sites": [["Ba", "1a", 0, 0, 0], ["Be", "2d", "1/3", "2/3", 0.2981], ["P", "2d", "1/3", "2/3", 0.7098], ["O", "2d", "1/3", "2/3", 0.5085], ["O", "6i", 0.496, 0.504, 0.7893]], "relaxed_in": "r²SCAN", "starting_structure": "a calculated one from the Materials Project"}, "ground_state": {"method": "r²SCAN", "program": "dft", "energy_above_hull_meV_per_atom": 0, "magnetic_order": "none"}, "notes_on_the_results": {"notes": ["Every transition is moved up by 1.19 eV, which makes the least direct gap 6.85 eV, as in HSE06. That is also its band gap.", "The transition across r²SCAN's least direct gap, at Γ, is forbidden or nearly so: its Kane energy 2|p|²/m is under 0.01 eV. The first transition at that point whose mean Kane energy is 1 eV or more lies 1.61 eV higher.", "Direct absorption that is under 1 per μm, but can still matter in a thick piece, begins at the least direct gap of 6.85 eV.", "Some polarisation reaches 1 per μm at 8.02 eV, and at 8.50 eV all of them do, a spread of 0.47 eV. By axis, it is first reached at 8.02 eV across c and 8.50 eV along c.", "Up to 14 eV, the mean ε₂, smoothed by 0.1 eV, has peaks of 2.2 at 9.6 eV and 3.2 at 12.4 eV."]}, "run_times": {"this_property": ["HSE06 single point with band energies (13 atoms, 36 k-points, bands at 3 k-points): 10 s on 16 vCPUs (Intel Xeon Platinum 8259CL).", "r²SCAN single point with independent-particle optics (13 atoms, 144 k-points, 81 bands, k·p interpolation between the k-points): 26 s on 4 vCPUs (AMD EPYC).", "r²SCAN single point with independent-particle optics (13 atoms, 144 k-points, 1 k-point for the optics, 31 empty bands): 10 s on 4 vCPUs (AMD EPYC).", "Together these used 5.1 vCPU-minutes."]}}